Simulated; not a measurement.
{"formula": "La21Fe8Sn7C12", "space_group": "Fm-3m", "property": "Mössbauer parameters", "of": {"nucleus": "119Sn"}, "method": {"name": "r²SCAN", "program": "dft", "known_error": "In our tests its isomer shifts missed 27 measured ones by 0.12 mm/s on average, and its splittings were typically a quarter off, and too large for tin(II)."}, "notes": ["The parameters are for atoms at rest. Velocities are for the γ ray of 23.87 keV. The splitting has the sign of eQVzz, for the excited level's tabulated quadrupole moment Q of −132 mb (Stone, IAEA, INDC(NDS)-0833, 2021). A site's number counts its element's sites in the structure's order.", "The hyperfine field rests on the calculated magnetic order, leaves out its orbital and dipolar parts, and isn't given as a value. At Sb in Pd₂MnSb it was 15% too large (Phys. Rev. C 13, OSTI 7362589).", "The isomer shift is against CaSnO₃ or SnO₂, from the density at the nucleus by a straight line that is fitted to the measured shifts of 27 sites. How well it ranks similar crystals hasn't been tested.", "Spin–orbit coupling is left out, which can move the gradients at and beside Sn. In our tests it moved some heavy elements' by next to nothing, and Bi's in Bi₂Se₃ by over half.", "The gradients are those of the magnetic state, whose order, uneven filling of the orbitals or slight distortion can give a site a gradient or an asymmetry that the structure's symmetry forbids.", "Where the asymmetry is near 1, the signs and Vzz's axis say little.", "A range runs over a site's atoms, which the magnetic state makes differ.", "The remaining notes are on the crystal's structure and ground state.", "r²SCAN can give a metal moments that are too large, or that the real one lacks, and can choose the wrong order."], "caution": "The crystal's structure or ground state is in some doubt; see the notes after the results.", "values": {"sites": {"Sn1": {"isomer_shift_mm_per_s": 1.94, "quadrupole_splitting_mm_per_s": -0.11, "Vzz_1e21_V_per_m2": 1.3, "asymmetry": 0, "Vzz_axis": "along ⟨100⟩", "contact_hyperfine_field_T": null}, "Sn2": {"isomer_shift_mm_per_s": 1.85, "quadrupole_splitting_mm_per_s": {"from": -0.03, "to": 0.05}, "Vzz_1e21_V_per_m2": {"from": -0.48, "to": 0.32}, "asymmetry": {"from": 0.0, "to": 0.95}, "Vzz_axis": "along ⟨100⟩", "contact_hyperfine_field_T": null}}, "mean_isomer_shift_mm_per_s": 1.87}, "structure": {"cell": {"a": 16.553}, "sites": [["La", "4a", 0, 0, 0], ["La", "32f", 0.1354, 0.1354, 0.1354], ["La", "48i", 0.5, 0.1688, 0.1688], ["Fe", "32f", 0.3055, 0.3055, 0.3055], ["Sn", "4b", 0.5, 0.5, 0.5], ["Sn", "24e", 0.2092, 0, 0], ["C", "48g", 0.1097, 0.25, 0.25]], "relaxed_in": "r²SCAN", "starting_structure": "a measured one from the Crystallography Open Database"}, "ground_state": {"method": "r²SCAN", "program": "dft", "energy_above_hull_meV_per_atom": 0, "magnetic_order": "antiferromagnetic"}, "notes_on_the_results": {"notes": ["At Sn1 the calculation gives a contact hyperfine field of zero.", "At Sn2 the calculation gives a contact hyperfine field of zero.", "By Löwdin's projections, Sn1's valence shell holds 1.57 s and 3.31 p electrons, of which the p orbital along the axis of Vzz holds 1.09 electrons, and the two across it 1.11 each on average; Sn2's valence shell holds 1.39 s and 3.31 p electrons, of which the p orbital along the axis of Vzz holds 1.10 electrons, and the two across it 1.10 each on average. These counts move charge from anions to cations, so they compare only between sites with like neighbours, and to about 0.03 electron. In our tests an imbalance of under 0.2 electron followed the gradient poorly. In a few test crystals an s electron was worth about +3.6 mm/s of shift, and a p electron −0.4.", "The structure's symmetry would allow no gradient at Sn1, but the magnetic order, or a distortion too slight to be shown, breaks that symmetry.", "The remaining notes are on the crystal's structure and ground state.", "In its magnetic order, a distortion shifts atoms by up to 0.02 Å, which is averaged out in the structure that is given."]}, "run_times": {"this_property": ["r²SCAN single point with electric field gradients (96 atoms, 64 k-points, spin-polarised): 13 min on 32 vCPUs (AMD EPYC).", "r²SCAN single point with electric field gradients (96 atoms, 36 k-points, spin-polarised): 18 min on 16 vCPUs (AMD EPYC).", "r²SCAN single point (96 atoms, 54 k-points, spin-polarised): 47 min on 16 vCPUs (AMD EPYC).", "Together these used 24 vCPU-hours."]}}